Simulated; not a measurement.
{"formula": "TiNi4Pt3", "space_group": "I4/mmm", "property": "orbital make-up of the electronic states", "method": {"name": "r²SCAN, with Löwdin's projections of the states", "program": "our DFT code", "known_error": "In our tests on 61 crystals, our DFT code and VASP agreed within 0.05 eV on a centre and 1 point on a share nine times in ten, but another choice of orbitals often changes a share by 10 to 60% of itself, and typically moves a centre by 0.1 eV, or by 0.3 for an early metal's d and 0.7 for a metal's p."}, "notes": ["Our DFT code projects the states on free atoms' orbitals, made orthogonal by Löwdin's method, and our own script averages over energy, so counts and shares are approximate.", "A shell's centre is the mean energy of the middle 80% of its filled states, over all its element's atoms, and its marks are the means around their 10% and 90% points. Its count includes its share of the bonds, so a formally empty shell has one too.", "Energies are from the Fermi level, and states are counted down to −12 eV, or −17 for Ti 3d. A shell may have gaps between its marks, so its centre is a mean and needn't be a level. Weight in a distant band can pull a mark far out, and the centre too.", "Densities of states are of both spins, and are converged to about 5%, except beside narrow peaks and in dips. Those at the Fermi level are averaged over about 0.1 eV, so beside a steep edge they take in its tail.", "The rest of the states lies in shells that aren't named, such as most elements' outer s, or in no orbital, as between the atoms. Most metals' empty p shells aren't projected on, so their neighbours' counts and shares take in part of that weight.", "These states are calculated without spin–orbit coupling, which would split Pt 5d."], "caution": "The crystal's structure or ground state is in some doubt; see the notes after the results.", "structure": {"cell": {"a": 3.771, "c": 14.446}, "sites": [["Ti", "2a", 0, 0, 0], ["Ni", "8g", 0, 0.5, 0.1227], ["Pt", "2b", 0, 0, 0.5], ["Pt", "4e", 0, 0, 0.2535]], "relaxed_in": "r²SCAN", "starting_structure": "a calculated one from the Alexandria database"}, "values": {"filled_shells": {"Ti 3d": {"electrons_per_atom": 2.9, "centre_eV": -2.81, "lower_mark_eV": -5.5, "upper_mark_eV": -0.9}, "Ni 3d": {"electrons_per_atom": 8.8, "centre_eV": -1.79, "lower_mark_eV": -4.0, "upper_mark_eV": -0.5}, "Pt 5d": {"electrons_per_atom": 9.0, "centre_eV": -3.89, "lower_mark_eV": -5.9, "upper_mark_eV": -0.9}}, "states_at_the_fermi_level_per_eV_per_atom": 0.64, "mean_states_per_eV_per_atom_in_ranges_from_the_fermi_level": {"−1.5 to 0 eV": 1.71, "−0.3 to 0 eV": 1.11, "0 to 0.3 eV": 0.56, "0 to 1.5 eV": 0.68}, "shares_at_the_fermi_level_percent": {"Ni 3d": 60, "Pt 5d": 28, "Ti 3d": 4, "the rest": 9}, "states_at_the_fermi_level_per_eV_per_atom_of_its_element": {"Ti 3d": 0.19, "Ni 3d": 0.77, "Pt 5d": 0.48}}, "ground_state": {"method": "r²SCAN", "program": "our DFT code", "energy_above_hull_meV_per_atom": 87, "magnetic_order": "ferrimagnetic", "kind_of_order_is_decided_in_this_method": false}, "notes_on_the_results": {"notes": ["Within 1.5 eV of the Fermi level the density of states, per eV and atom and averaged over about 0.1 eV, is highest (2.46) at −1.45 eV. It stays above half of that from −2.83 to −0.18 eV, which reaches beyond those 1.5 eV. Within 1.5 eV of the Fermi level it is lowest (0.40) at +1.30 eV.", "The remaining notes are on the crystal's structure and ground state.", "The magnetic order is undecided, since the lowest states are too close to rank with confidence. DFT often gives a metal weak moments that the real one lacks, so this one's may not be real."]}, "run_times": {"this_property": ["Our DFT code, r²SCAN single point with density of states (8 atoms, 10×10×10 k-mesh, 18×18×18 k-mesh for the density of states, spin-polarised): 79 s on 16 vCPUs (AMD EPYC)."]}}